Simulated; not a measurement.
{"formula": "FeRh5In4", "space_group": "P4/mmm", "property": "Bader charges", "method": {"name": "r²SCAN, with Bader's analysis of the density", "program": "our DFT code", "known_error": "In our tests on over 100 crystals, our DFT code's and VASP's mean charges of an element differed by 0.01 e in the median, and by about 0.3 e at most, in perchlorates, where our DFT code's match a calculation with all the electrons."}, "notes": ["A Bader charge is not an oxidation state: in a salt it's usually smaller, and in an alloy it also counts how the atoms share the space.", "Our own script averages the atoms' charges, and gives any maximum of the density on a bond between two like atoms of a non-metal or metalloid to those atoms.", "Electrons between the atoms, as in an electride, count as an atom's unless the density has a maximum there.", "The remaining notes are on the crystal's structure and ground state.", "r²SCAN puts the magnetic metals Cr, Fe and Co too low in energy beside many of their compounds, so one that has been made can seem unstable, most of all where that element is among its competing phases.", "r²SCAN can give a metal moments that are too large, or that the real one lacks, and can choose the wrong order."], "values": {"mean_charges_e": {"Fe": 0.73, "Rh": -0.68, "In": 0.67}, "mean_basin_volumes_Å3": {"Fe": 10.6, "Rh": 17.7, "In": 14.9}}, "structure": {"cell": {"a": 3.105, "c": 16.433}, "sites": [["Fe", "1a", 0, 0, 0], ["Rh", "1d", 0.5, 0.5, 0.5], ["Rh", "2h", 0.5, 0.5, 0.0864], ["Rh", "2h", 0.5, 0.5, 0.2929], ["In", "2g", 0, 0, 0.1909], ["In", "2g", 0, 0, 0.3968]], "relaxed_in": "r²SCAN", "starting_structure": "a calculated one from the Alexandria database"}, "ground_state": {"method": "r²SCAN", "program": "our DFT code", "energy_above_hull_meV_per_atom": 5, "magnetic_order": "antiferromagnetic"}, "run_times": {"this_property": ["Our DFT code, r²SCAN single point with Bader charges (20 atoms, 256 k-points, spin-polarised): 52 s on 16 vCPUs (AMD EPYC)."]}}